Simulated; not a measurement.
{"formula": "SnSb4Se7", "space_group": "P-3m1", "property": "electric field gradients and quadrupole couplings", "method": {"name": "r²SCAN+rVV10", "program": "dft", "known_error": "In our tests on 74 crystals, 83 quadrupole couplings of various elements lay typically 10% from the measured ones, and within 25% four times in five, though small ones can be far off."}, "notes": ["The gradients are for atoms at rest. Vzz is the tensor's principal value of largest size. A coupling is the size of eQVzz/h, for the isotope's tabulated quadrupole moment Q (Stone, IAEA, INDC(NDS)-0833, 2021). A site's number counts its element's sites in the structure's order.", "Spin–orbit coupling is left out, which can move the gradients at and beside Sn and Sb. In our tests it moved some heavy elements' by next to nothing, and Bi's in Bi₂Se₃ by over half.", "The remaining notes are on the crystal's structure and ground state.", "The ground state's two gaps alone don't show whether spin–orbit coupling has inverted the bands."], "caution": "The crystal's structure or ground state is in some doubt; see the notes after the results.", "structure": {"cell": {"a": 4.059, "c": 22.803}, "sites": [["Sn", "1a", 0, 0, 0], ["Sb", "2d", "1/3", "2/3", 0.1619], ["Sb", "2d", "1/3", "2/3", 0.4182], ["Se", "1b", 0, 0, 0.5], ["Se", "2c", 0, 0, 0.2283], ["Se", "2d", "1/3", "2/3", 0.649], ["Se", "2d", "1/3", "2/3", 0.9211]], "relaxed_in": "r²SCAN+rVV10", "starting_structure": "a calculated one from the Alexandria database"}, "values": {"sites": {"Sn": {"Vzz_1e21_V_per_m2": -0.52, "asymmetry": 0.0}, "Sb1": {"Vzz_1e21_V_per_m2": -1.74, "asymmetry": 0.0, "Vzz_axis": "along c", "isotope": "121Sb", "quadrupole_coupling_size_MHz": 22.9, "highest_NQR_line_MHz": 6.86}, "Sb2": {"Vzz_1e21_V_per_m2": -1.16, "asymmetry": 0.0, "Vzz_axis": "along c", "isotope": "121Sb", "quadrupole_coupling_size_MHz": 15.3, "highest_NQR_line_MHz": 4.59}, "Se1": {"Vzz_1e21_V_per_m2": 8.62, "asymmetry": 0.0}, "Se2": {"Vzz_1e21_V_per_m2": -5.43, "asymmetry": 0.0}, "Se3": {"Vzz_1e21_V_per_m2": -4.43, "asymmetry": 0.0}, "Se4": {"Vzz_1e21_V_per_m2": 7.57, "asymmetry": 0.0}}}, "ground_state": {"method": "r²SCAN+rVV10", "program": "dft", "energy_above_hull_meV_per_atom": 22, "magnetic_order": "none"}, "notes_on_the_results": {"notes": ["By Löwdin's projections, Sb1's p orbital along the axis of Vzz holds 0.83 electrons, and the two across it 0.82 each on average; Sb2's p orbital along the axis of Vzz holds 0.83 electrons, and the two across it 0.82 each on average. These counts move charge from anions to cations, so they compare only between sites with like neighbours, and to about 0.03 electron. In our tests an imbalance of under 0.2 electron followed the gradient poorly.", "The remaining notes are on the crystal's structure and ground state.", "Another structure of this formula, one built by analogy with a form of SnSb₄S₇, in space group P2_1/m, lies 14 meV per atom below the crystal.", "In r²SCAN+rVV10, a gap as narrow as this crystal's is often half the real one, or less."]}, "run_times": {"this_property": ["r²SCAN+rVV10 single point with electric field gradients (12 atoms, 144 k-points): 29 s on 4 vCPUs (AMD EPYC).", "r²SCAN+rVV10 single point (12 atoms, 144 k-points): 40 s on 4 vCPUs (AMD EPYC).", "Together these used 4.6 vCPU-minutes."]}}